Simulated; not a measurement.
{"film": "amorphous In₂O₃", "defect": "an oxygen vacancy", "method": "Plane-wave PAW DFT in VASP 6.6.1, with the potentials In_d, Ga_d_GW, Zn, O and H, at 450 eV, in a periodic amorphous cell of about 72 metal atoms, made self-consistent at the one k-point (¼, ¼, ¼). Each run begins with a rough one in PBEsol, which in a charged cell gives a BRMIX warning, as it starts from neutral atoms. Every run is a single point at a structure that r²SCAN relaxed in our DFT code, in a cell that a learned potential had quenched. A defect's structure is a minimum from a search about one site. It needn't be the lowest there, nor its charge the stable one. The cell has one defect for about 100 O, and a uniform background cancels any charge. Its O are matched to the perfect film's by the least movement, which also names any vacant site, and a distance from the defect is from the nearest of that site and its H. r²SCAN and LAK are meta-GGAs, and HSE06 is a screened hybrid. A quadrupole coupling, as NMR sees it, is C_Q = eQV_zz/h, where V_zz is the largest principal value in size of the electric field gradient at the nucleus, with the atoms at rest and no spin. η is that tensor's asymmetry, from 0 to 1, and near 1 the sign of C_Q means little. Q is 2.85783 for ²H, −25.58 for ¹⁷O, 772 for ¹¹⁵In, 107 for ⁷¹Ga and 122 for ⁶⁷Zn, in mb (Pyykkö, Mol. Phys. 116, 1328, 2018), the last good to 8%. The cores are frozen, so their polarisation is left out. The atoms described are any H, any hydroxyl's O, the nearest metal to any H on metal and, where electrons are trapped, the nearby metal or pair of metals whose spheres gain most s electrons in r²SCAN. Beside an H, those must also match the metals that hold the electrons in our DFT code. If that leaves no O or no metal, the most changed one is added, which is that within 4 Å whose 1s level the defect moves most, up or down. In, Ga and Zn count as bonded to O within 2.65, 2.35 and 2.5 Å, and to H within 2.45, 2.2 and 2.25, and H to O within 1.3.", "film's_making": "The film is modelled by 7 cubic, periodic and stoichiometric cells of 180 atoms, with no surface and no hydrogen of their own. A learned potential cooled each from a melt, at 30 K/ps from 1,900 to 700 K, at no pressure. Most compositions were cooled more slowly, but those like this one then tend to crystallise. 5 more of this film's cells were dropped for beginning to crystallise. r²SCAN relaxed the cells to zero pressure, though a cube keeps a shear stress of about 1 GPa, and aged them: it put a vacancy (neutral, and +2) or a proton at each O, or a hydride beside each metal atom, relaxed, undid that and relaxed again, and kept any form that was over 0.04 eV lower with no O–O or metal–metal bond. A wider search can still find lower ones. A sputtered or ALD film isn't made so, and its structure may differ.", "known_errors": "Against PySCF's r²SCAN with all electrons in 11 small molecules, the gradients at In, Ga and Zn were on average 10 to 12% too small with the usual potentials, and 2 to 4% with semicore ones, which free the next s and p shells. With either they were about 4% too small at O, and 3% too large at H. In four cells of amorphous InGaZnO₄, semicore potentials raised In's by 10%, Ga's by 9% and Zn's by 4%. No value here is corrected for that. In five defects' cells with the usual potentials, a cutoff of 600 eV or four k-points moved an element's in r²SCAN by under 1% on average. No larger cell was tried, and no second code has repeated a film.", "lab_check": "Against seven measured couplings of Zn, Ga and O in crystalline oxides and hydroxides, r²SCAN's median miss was 20%, which misses our bar of 15%, LAK's 20% and HSE06's 18%. r²SCAN's were 20 to 26% too small at three Ga, 43% at the one Zn, and up to 17% too large at three O. With semicore potentials, which we tried afterwards, its median miss was 18%. We found none at In or H, or in a film.", "series": "Quadrupole couplings: oxygen vacancies in amorphous In₂O₃", "cell": {"name": "cell 6, site 176", "atoms_with_no_defect": "In72 O108", "side_Å": 13.45, "film's_density_g/cm³": 6.77}, "charge": "0", "metals_about_the_vacant_site_in_the_perfect_film": "In4", "atoms_within_4_Å_of_the_defect_or_described_below,_by_their_numbers_in_this_cell,_xyz_in_Å": "the vacant site: 0.00 0.00 0.00; In 60: 1.71 -0.77 -0.73; In 48: -0.39 -0.72 1.95; In 42: -0.26 2.08 -1.00; O 149: -1.85 0.81 -1.80; In 23: -0.94 -0.97 -2.46; O 153: 0.47 -2.29 -1.59; O 97: 1.68 0.07 2.46; O 94: -2.57 -0.51 1.45; O 158: 1.18 2.82 0.27; O 125: -1.78 2.44 0.59; O 119: -0.28 -2.83 1.30; O 98: -2.30 -2.19 -1.11; O 109: 3.33 0.48 -0.21; In 13: -3.25 1.01 -0.03; In 54: 2.68 1.77 1.39; O 113: 2.69 -2.23 0.66; O 143: -0.75 0.90 3.37; O 101: 0.71 -0.21 -3.58; In 67: -0.88 -3.68 -0.62", "about_this_form": ["This form is a minimum in r²SCAN, but not in HSE06. Relaxing it in HSE06 in our DFT code led to another structure, with a move of 0.5 Å and a formation energy about 0.1 eV lower. All values here, HSE06's included, are at r²SCAN's structure.", "In r²SCAN this form's highest filled level lies over the conduction edge or within 0.3 eV of it, so in a larger cell the band may take its electrons."], "nuclei": [{"nucleus": "¹⁷O of atom 149", "is": "the most changed O within 4 Å", "neighbours_(and_how_many_O_each_metal_has)": "In at 2.11 Å (5 O), In at 2.18 Å (5 O), In at 2.27 Å (6 O), In at 2.27 Å (6 O)", "from_the_defect_Å": 2.71, "in_the_perfect_film": "In at 2.07 Å (6 O), In at 2.16 Å (6 O), In at 2.19 Å (6 O), In at 2.28 Å (7 O)", "moved_from_there_Å": 0.21, "in_the_perfect_film_in_r²SCAN": {"C_Q_MHz": 2.14, "η": 0.85}, "C_Q_MHz": {"r²SCAN": -1.74, "LAK": -1.58, "HSE06": -1.9}, "η": {"r²SCAN": 0.99, "LAK": 0.89, "HSE06": 0.89}}, {"nucleus": "¹¹⁵In of atom 60", "is": "a metal with a share of the trapped electrons", "neighbours": "O at 2.11, 2.15, 2.24 and 2.38 Å; nearest metal In at 3.15 Å", "from_the_defect_Å": 2.01, "in_the_perfect_film": "O at 2.08, 2.14, 2.15, 2.18, 2.29 and 2.33 Å; nearest metal In at 3.05 Å", "moved_from_there_Å": 0.18, "s_electrons_gained_in_r²SCAN": 0.13, "in_the_perfect_film_in_r²SCAN": {"C_Q_MHz": -198, "η": 0.85}, "C_Q_MHz": {"r²SCAN": 345, "LAK": 349, "HSE06": 366}, "η": {"r²SCAN": 0.71, "LAK": 0.62, "HSE06": 0.69}}], "other_atoms_within_4_Å": {"columns": "the atom (and its neighbours), its distance from the defect in Å, C_Q in MHz in the perfect film in r²SCAN, the same here in r²SCAN, LAK and HSE06, and η here in r²SCAN", "rows": ["In 48 (5 O, was 6 O) 2.12 -266 -103 -98 -108 0.42", "In 42 (5 O, was 7 O) 2.32 158 -211 -207 -222 0.48", "In 23 (5 O, was 6 O) 2.81 -171 52 52 55 0.90", "O 153 (In4) 2.83 3.42 3.19 2.92 3.32 0.19", "O 97 (In4) 2.98 -1.64 -2.47 -2.32 -2.60 0.16", "O 94 (In4) 2.99 -1.04 -2.44 -2.23 -2.57 0.41", "O 158 (In4) 3.07 2.07 1.94 1.74 2.06 0.69", "O 125 (In4) 3.08 -1.50 -1.47 -1.35 -1.55 0.48", "O 119 (In4) 3.12 0.92 -2.04 -1.89 -2.10 0.39", "O 98 (In4) 3.36 -1.08 -1.52 -1.48 -1.52 0.86", "O 109 (In3) 3.37 3.85 3.63 3.30 3.85 0.23", "In 13 (6 O) 3.41 152 -179 -178 -188 0.84", "In 54 (6 O) 3.50 133 122 122 127 0.29", "O 113 (In4) 3.55 -0.97 0.92 0.86 1.01 0.61", "O 143 (In4) 3.57 -1.48 -1.78 -1.74 -1.83 0.57", "O 101 (In3, was In4) 3.65 -1.79 5.33 4.90 5.65 0.14", "In 67 (6 O) 3.83 155 182 179 190 0.61"]}, "run_times": ["r²SCAN ground state, with core levels and field gradients, in VASP, 2 runs (179 to 180 atoms): 550 to 623 s each on 16 vCPUs (AMD EPYC).", "LAK ground state, with core levels and field gradients, in VASP (179 atoms): 813 s on 16 vCPUs (AMD EPYC).", "HSE06 ground state, with core levels and field gradients, in VASP (179 atoms): 3,615 s on 16 vCPUs (AMD EPYC)."]}